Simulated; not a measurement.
{"formula": "SrPTe3", "space_group": "P2_1/c", "property": "point defect", "of": {"defect": "interstitial H"}, "method": {"name": "r²SCAN+rVV10 supercell at one k-point, searched from several starting structures in PBEsol, corrected for its size, and set against HSE06's band edges", "program": "VASP 6.6.1, with our DFT code for the band edges and the permittivity, and pydefect 0.10.1 for the correction", "known_error": "Hydrogen's levels were 0.07 eV from measured ones on average in eight semiconductors; formation energies were 0.5 eV off for Schottky and Frenkel pairs, nearly all in halides, and a like calculation of neutral oxygen vacancies was 0.8 eV off."}, "notes": ["Charges from +1 to −3 were calculated, in a supercell of 60 atoms whose images lie 11.2 Å apart. There, at one mean-value k-point, away from Γ, VASP relaxed 17 defect structures with PBEsol, and then, with r²SCAN+rVV10, the best at each charge that the defect held. A relaxation stops, often at its first step in the second functional, once it is predicted to gain under 4 meV more in the first or 8 meV in the second, and that gain is counted. One that runs out of steps may have up to 50 meV left. The size correction (after Kumagai and Oba) uses a static permittivity of 11.3 to 13.6 by axis.", "H₂ is taken as no richer than at 1000 K and 1 bar, and all else is at 0 K.", "The remaining notes are on the crystal's structure and ground state.", "The gap in r²SCAN+rVV10 is typically 20 to 30% too narrow, by our tests."], "caution": "Some of these results are doubtful; see the notes after them.", "values": {"host_band_gap_eV": 1.85, "stable_charges": [1, -1], "transition_levels": [{"charges": "+1/-1", "above_valence_band_eV": 0.97, "below_conduction_band_eV": 0.88}], "formation_energy_with_fermi_level_at_valence_band_top_eV": {"+1": 0.72, "0": 2.07, "-1": 2.66, "-2": 4.67, "-3": 6.48}, "formation_energy_with_fermi_level_in_mid_gap_eV": 1.65, "growth_for_these_energies": {"favours_the_defect": "most", "chemical_potentials_from_elements_at_0_K_eV": {"H": -0.71}, "in_equilibrium_with": ["H₂ gas at 1000 K and 1 bar"]}, "capture_of_a_carrier": {"charge_before": 0, "captures": "electron", "zero_phonon_line_eV": 1.26, "relaxation_energy_eV": 1.09, "mean_phonon_energy_meV": null, "huang_rhys_factor": null, "classical_barrier_to_nonradiative_capture_eV": null, "emission_peak_if_radiative_eV": null, "emission_width_at_300_K_eV": null}}, "structure": {"cell": {"a": 7.653, "b": 8.181, "c": 12.729, "beta": 124.59}, "sites": [["Sr", "4e", 0.2223, 0.1022, 0.2546], ["P", "4e", 0.1124, 0.6027, 0.0591], ["Te", "4e", 0.1226, 0.1913, 0.9482], ["Te", "4e", 0.2696, 0.715, 0.9503], ["Te", "4e", 0.3774, 0.0102, 0.7705]], "relaxed_in": "r²SCAN+rVV10", "starting_structure": "a calculated one from the Alexandria database"}, "ground_state": {"method": "r²SCAN+rVV10", "program": "our DFT code", "energy_above_hull_meV_per_atom": 32, "magnetic_order": "none"}, "notes_on_the_results": {"notes": ["Aligned by the mean electrostatic potential, HSE06's valence-band top lies 0.26 eV below r²SCAN+rVV10's, and its conduction-band bottom 0.17 eV above r²SCAN+rVV10's, whose gap is 1.42 eV with the supercell's settings. These values leave out spin–orbit coupling, which narrows the ground state's gap by 0.06 eV. Unless it is said below, a deep level stays put while those edges move, so its depth changes by that edge's shift.", "The level (+1/−1) takes more than one electron at once (negative U), and there the charge 0 lies 0.38 eV higher.", "At a charge of +1, it has 1 Te at 1.80 Å. At a charge of −1, it has 1 P at 1.42 Å, and one P atom has moved 0.7 Å towards it.", "At a charge of −3 it or the atoms near it can rearrange, but the best such structure that was found misses being stable by 0.12 eV where it comes nearest: it has 1 Te at 1.69 Å, and one Te atom has moved 1.0 Å away from it.", "At a charge of 0 the defect can capture an electron from the conduction-band bottom, which frees 1.26 eV. The atoms then rearrange, by 11.5 amu^½ Å in mass-weighted distance, and give 1.09 eV to phonons, so the emission peaks at 0.17 eV. An atom moves by 1.5 Å or more, so that distance is too long if a like site lies nearer. By the forces that set off that motion, the phonons' mean energy is 9 meV, and so the Huang–Rhys factor is 119. That makes the band 0.23 eV wide at half its height in the cold, and 0.56 eV at 300 K. The two states' parabolas cross 0.01 eV up, which is the classical barrier to capture without light. Any error in HSE06's gap passes into these energies. This capture is at the level (0/−1), 0.59 eV above the valence-band top and 1.26 eV below the conduction-band bottom. That isn't among the levels above, since the state at a charge of 0 misses being stable by 0.38 eV where it comes nearest. In that state, with one unpaired electron and 53% of the atoms' spin on one Te and one P, it has 1 Te at 1.73 Å. One pair of parabolas doesn't describe so long a move, so the phonons' energy, the Huang–Rhys factor and the barrier can't be trusted. By these energies so much of what the capture frees goes to phonons that it would hardly give light, so its peak and width are only for information. In our tests in GaN, this method's emission peaks were 0.15 to 0.9 eV too low.", "At a charge of −2, where it isn't stable, the last carriers may be the band's own, which only so small a cell holds near the defect. Only its likeliest places were calculated, so a lower one may have been missed. Only the nearest neighbours are listed, so longer bonds may be left out."]}, "run_times": {"this_property": ["Our DFT code, r²SCAN single point (20 atoms, 18 k-points): 14 s on 4 vCPUs (Intel Xeon).", "Our DFT code, r²SCAN single point (20 atoms, 60 k-points): 16 s on 16 vCPUs (AMD EPYC).", "Our DFT code, r²SCAN single point with band energies, 4 runs (20 atoms): from 18 s (36 k-points, bands at 4 k-points) to 29 s (18 k-points, bands at 70 k-points) on 16 vCPUs, summing to 96 s.", "Our DFT code, r²SCAN single point with band energies (20 atoms, 18 k-points, bands at 8 k-points): 21 s on 4 vCPUs (Intel Xeon).", "Our DFT code, HSE06 single point with band energies (20 atoms, 24 k-points, bands at 6 k-points): 9.5 min on 32 vCPUs (Intel Xeon).", "Our DFT code, r²SCAN DFPT Γ-point phonons, permittivity and Born charges with their ground state (20 atoms, 24 k-points, further k-points of its own for the field's response): 1.8 min on 16 vCPUs (AMD EPYC).", "pydefect, finite-size charge corrections, 21 runs: 1 to 3 s each on 4 vCPUs, summing to 51 s.", "Its runs, timed or not, include those on the perfect crystal, and any on an element, but not those behind its hull of competing phases."]}}